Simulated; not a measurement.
{"formula": "Cu6Zn2Ge", "space_group": "P-1", "property": "optical response and colour of a metal", "method": {"name": "r²SCAN", "program": "dft", "known_error": "In our tests on 21 metals, its reflectance near 633 nm missed the measured one by 4 percentage points in the median, but by 19 to 28 in copper, TiN and AuAl₂, and in an earlier test by 38 in VN."}, "notes": ["The spectrum is that of independent particles, without local fields or spin–orbit coupling. The free electrons' damping isn't calculated, but taken as 0.1 eV. The transitions between bands are smeared by 0.1 eV, and their lifetimes, which would smooth peaks and dips, are left out.", "A reflectance is a flat surface's at normal incidence, and the colour is that of its mirror reflection in daylight. They and ε are means over polarisations. The film is free-standing and has that mean ε, and the sunlight is AM1.5G. The sphere is far smaller than the wavelength, and a value for a range is a mean over photon energy.", "r²SCAN puts the filled d bands of Cu too high, so any transitions from them begin too low, in a true metal by some tenths of an eV.", "The lowest plasmon is taken as the first energy at which ε₁ rises through zero with an ε₂ under 2, or under 5 if that zero is sharp. The strongest peak of energy loss can lie far higher. Over 8 eV ε₁ often grazes zero, so the plasmon can be many eV wide, and another zero could have counted. Its energy hasn't been tested against measurement."], "values": {"unscreened_plasma_energy_of_free_electrons_eV": 7.3, "least_unscreened_plasma_energy_over_polarisations_eV": 7.12, "polarisation_of_plasmon_and_onset": "none, as they are those of the mean ε", "lowest_plasmon_eV": 14.93, "interband_onset_eV": null, "reflectance_percent": {"450 nm": 61, "550 nm": 69, "633 nm": 76, "650 nm": 77}, "permittivity_at_633_nm": {"ε1": -17, "ε2": 12}, "interband_ε2": {"0.5 eV": 114, "0.75 eV": 77, "1 eV": 36, "1.25 eV": 24, "1.5 eV": 17, "2 eV": 12, "3 eV": 9.5, "5 eV": 6.9}, "plasmonic_quality_−ε1/ε2_at_633_nm": 1.3, "colour_CIELAB": {"L*": 87, "a*": 2, "b*": 7, "C*": 7}, "sunlight_absorbed_by_an_opaque_piece_percent": 22, "daylight_through_a_10_nm_film_percent": 30, "width_of_hyperbolic_range_eV": 0.0, "absorption_of_a_small_sphere_in_water_um2_per_um3": {"400 to 700 nm": 18, "700 to 1350 nm": 2.1}, "mean_interband_ε2_from_800_to_2500_nm": 50}, "structure": {"cell": {"a": 4.458, "b": 4.494, "c": 6.864, "alpha": 72.36, "beta": 70.96, "gamma": 59.96}, "sites": [["Cu", "2i", 0.1004, 0.785, 0.6652], ["Cu", "2i", 0.3319, 0.3334, 0.9992], ["Cu", "2i", 0.4388, 0.1127, 0.6657], ["Zn", "2i", 0.2382, 0.5434, 0.3407], ["Ge", "1a", 0, 0, 0]], "relaxed_in": "r²SCAN", "starting_structure": "a calculated one from the Alexandria database"}, "ground_state": {"method": "r²SCAN", "program": "dft", "energy_above_hull_meV_per_atom": 44, "magnetic_order": "none"}, "notes_on_the_results": {"notes": ["The free electrons' plasma energy is 7.30 eV (7.5 at 47° from b, 7.3 at 31° from a and 7.1 at 49° from c). With the transitions between bands, the lowest plasmon lies at 14.93 eV, where the mean ε₁ rises through zero and ε₂, with the free electrons' part, is 1.2.", "The mean ε₂ of the transitions between bands is already over 1 at 0.3 eV, the lowest energy that is looked at, so no onset is given. A clear window, in which it stays under 1 just above the plasmon, is looked for only where the plasmon lies under 5 eV.", "At 633 nm, depending on the polarisation, the reflectance runs from 74 to 79%, a contrast of 5 points.", "The absorption of a small sphere of it in water has no strong, clear peak between 0.5 and 5 eV, but rises to 72 μm² per μm³ by 5 eV. The sphere's plasmon needs ε₁ near −3.5 and a small ε₂."]}, "run_times": {"this_property": ["r²SCAN single point with independent-particle optics (9 atoms, 600 k-points, 150-point k-mesh for the optics, 114 bands, k·p interpolation between the k-points): 52 s on 16 vCPUs (AMD EPYC)."]}}